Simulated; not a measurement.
{"formula": "FeAmO3", "space_group": "Pnma", "property": "orbital make-up of the electronic states", "method": {"name": "r²SCAN+U (U = 2.5 eV on Fe), with Löwdin's projections of the states", "program": "our DFT code", "known_error": "In our tests on eleven compounds of Cr to Ni, VASP's U, which acts on other orbitals than our DFT code's, gave the d states 1 to 9 points more of the valence edge, in one made the lowest empty state another band's, and moved the d states' centre up by up to 0.4 eV and the anion's p down by up to 0.6 in the five where those were compared, while another choice of orbitals often changes a share by 10 to 60% of itself."}, "notes": ["Our DFT code projects the states on free atoms' orbitals, made orthogonal by Löwdin's method, and our own script averages over energy, so counts and shares are approximate.", "A shell's centre is the mean energy of the middle 80% of its filled states, over all its element's atoms, and its marks are the means around their 10% and 90% points. Its count includes its share of the bonds, so a formally empty shell has one too.", "What a shell has below the lowest energy that is counted, as in the 2s bands of N, O and F, is left out, so its count can be short.", "Energies are from the valence-band top, and states are counted down to −12 eV. A shell may have gaps between its marks, so its centre is a mean and needn't be a level. Weight in a distant band can pull a mark far out, and the centre too.", "The U lowers the filled states of the shell that it acts on and raises the empty ones, so these figures depend on its size.", "In reality the 5f states of Am are much changed by spin–orbit coupling and by correlation, which are left out, so their figures are only a rough guide.", "The shares of the highest filled and the lowest empty state are means over any states that are degenerate with them. Those within 0.3 eV can differ, since a flatter band nearby can outweigh that state.", "The rest of the states lies in shells that aren't named, such as most elements' outer s, or in no orbital, as between the atoms. Most metals' empty p shells aren't projected on, so their neighbours' counts and shares take in part of that weight.", "The d shell of Am is wide enough to take in part of the neighbours' states, so its weight in the filled states can be too high.", "The remaining notes are on the crystal's structure and ground state.", "Nearly all the compounds of Am from which the hull is built are copies of like elements' compounds, so a missing competing phase is likelier than usual.", "A partly filled 5f shell has several states in r²SCAN, and a calculation can end in one that is up to 0.1 eV per atom above the lowest, with another gap and another ranking of the magnetic orders. In our tests against measurement, r²SCAN bound trivalent americium too weakly, by about 0.8 eV for each Am atom, and tetravalent by 0.4. So it can make americium divalent where it really isn't.", "The ground state's moments on americium are the spins alone, without the orbital moments that spin–orbit coupling brings. In trivalent americium, the usual kind, the orbital moment cancels the spin, so americium may really have no moment.", "r²SCAN puts the filled 5f levels of americium too high and the empty ones too low, so the real gap may be much wider than r²SCAN's, as it was by 1.5 to 2 eV in our tests of three dioxides.", "r²SCAN+U can choose the wrong magnetic order, or give one to a crystal that really has none."], "caution": "The crystal's structure or ground state is in some doubt; see the notes after the results.", "structure": {"cell": {"a": 5.565, "b": 7.787, "c": 5.455}, "sites": [["Fe", "4a", 0, 0, 0], ["Am", "4c", 0.0432, 0.25, 0.4965], ["O", "4c", 0.477, 0.25, 0.5783], ["O", "8d", 0.1914, 0.5379, 0.6912]], "relaxed_in": "r²SCAN+U (U = 2.5 eV on Fe)", "starting_structure": "a guess, made by putting other elements into another crystal's structure, with its cell estimated from like compounds, by learned potentials and a fit to DFT's volumes"}, "values": {"filled_shells": {"Fe 3d": {"electrons_per_atom": 5.7, "centre_eV": -6.88, "lower_mark_eV": -8.0, "upper_mark_eV": -2.9}, "Am 6d": {"electrons_per_atom": 1.2, "centre_eV": -4.7, "lower_mark_eV": -7.0, "upper_mark_eV": -2.6}, "Am 5f": {"electrons_per_atom": 6.2, "centre_eV": -0.91, "lower_mark_eV": -2.6, "upper_mark_eV": -0.3}, "O 2p": {"electrons_per_atom": 5.0, "centre_eV": -4.08, "lower_mark_eV": -6.7, "upper_mark_eV": -2.2}}, "shares_within_0.3_eV_of_the_valence_band_top_percent": {"Am 5f": 82, "O 2p": 14, "Am 6d": 1, "Fe 3d": 1, "the rest": 2}, "shares_within_0.3_eV_of_the_conduction_band_bottom_percent": {"Am 5f": 84, "O 2p": 10, "Fe 3d": 3, "Am 6d": 1, "the rest": 2}, "shares_of_the_highest_filled_state_percent": {"Am 5f": 77, "O 2p": 21, "Am 6d": 1, "the rest": 2}, "shares_of_the_lowest_empty_state_percent": {"Am 5f": 90, "O 2p": 7, "Am 6d": 1, "the rest": 2}, "other_spins_edge_below_the_valence_band_top_eV": 1.51, "other_spins_edge_above_the_conduction_band_bottom_eV": 0.92, "top_and_bottom_have_opposite_spins": false}, "ground_state": {"method": "r²SCAN+U", "program": "our DFT code", "energy_above_hull_meV_per_atom": 16, "magnetic_order": "ferrimagnetic"}, "notes_on_the_results": {"notes": ["The remaining notes are on the crystal's structure and ground state.", "The lowest calculated mixture of competing phases rests on the fitted energy of Fe, with which that metal's compounds are usually off by 0.1 eV for each of its atoms, and seldom by over 0.3. Alloys and other metal-rich compounds of Fe are left out in r²SCAN+U, and one of them might lower the mixture.", "The electrons with a U may settle in several states, and this is the lowest that a search found in this cell."]}, "run_times": {"this_property": ["Our DFT code, r²SCAN+U single point with density of states (20 atoms, 144 k-points, 700-point k-mesh for the density of states, spin-polarised): 2.9 min on 16 vCPUs (Intel Xeon)."]}}